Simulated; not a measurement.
{"formula": "Cu2SnS3", "space_group": "Cc", "property": "relaxed structure and ground state", "method": {"name": "optB86b-vdW", "program": "VASP 6.6.1", "in_general": "The crystal is relaxed with density functional theory in VASP, a plane-wave PAW code, using optB86b-vdW, a nonlocal van der Waals functional, with spin. DFT starts from a learned potential's guess (PET-MAD or PET-OMat) where that lies near the starting structure, and from the starting structure too where the guess goes far. A few collinear magnetic orders are tried wherever a moment survives, and the relaxation keeps the starting symmetry unless such an order lowers it. All this is at 0 K, for perfectly ordered crystals, without zero-point energy, spin–orbit coupling or a Hubbard U. VASP gives the energies, forces and stresses, and our own optimiser moves the atoms and the cell, with the stress corrected for the finite cutoff."}, "values": {"volume_Å3_per_atom": 20.16, "density_g_per_cm3": 4.69, "formation_energy_eV_per_atom": -0.364, "band_gap_eV": 0.0, "magnetic_order": "none"}, "structure": {"cell": {"a": 6.661, "b": 11.533, "c": 6.691, "beta": 109.68}, "sites": [["Cu", "4a", 0, 0.081, 0], ["Cu", "4a", 0.0115, 0.2482, 0.5], ["Sn", "4a", 0.0217, 0.4069, 0.0176], ["S", "4a", 0.3701, 0.0917, 0.1156], ["S", "4a", 0.3763, 0.2625, 0.6371], ["S", "4a", 0.4099, 0.4151, 0.1369]], "relaxed_in": "optB86b-vdW", "starting_structure": "a measured one from the Crystallography Open Database", "before_relaxation": {"space_group": "Cc", "cell": {"a": 6.656, "b": 11.525, "c": 6.658, "beta": 109.51}, "sites": [["Cu", "4a", 0, 0.0832, 0], ["Cu", "4a", 0.0045, 0.2475, 0.4996], ["Sn", "4a", 0.007, 0.4147, 0.0023], ["S", "4a", 0.3563, 0.0905, 0.0967], ["S", "4a", 0.3751, 0.2679, 0.6327], ["S", "4a", 0.4043, 0.4104, 0.1094]]}}, "measured": ["Measured at an unlisted temperature: a = 6.656 Å, b = 11.525 Å, c = 6.658 Å and β = 109.51° (Kumar et al., Journal of Materials Chemistry A, 2021; COD 7246217). The relaxed volume is 0.5% larger. In the measured cell, the relaxed fractional coordinates put every atom within 0.13 Å of its measured place."], "notes_on_the_results": {"notes": ["Relaxed Cu₂SnS₃: space group Cc, 12 atoms in the primitive cell, 20.16 Å³ per atom, 4.69 g/cm³", "Neighbours: Cu1 has 4 S (1 at 2.29, 2 at 2.30 and 1 at 2.33 Å) [CuS₄ tetrahedron, angles 103 to 115°]. Cu2 has 4 S (2 at 2.29, 1 at 2.30 and 1 at 2.32 Å) [CuS₄ tetrahedron, angles 108 to 114°]. Sn has 4 S at 2.43 to 2.54 Å [SnS₄ tetrahedron, angles 103 to 115°]. S1 has 2 Cu at 2.32 and 2.33 Å and 2 Sn at 2.53 and 2.54 Å. S2 has 3 Cu (1 at 2.29 and 2 at 2.30 Å) and 1 Sn at 2.43 Å. S3 has 3 Cu (2 at 2.29 and 1 at 2.30 Å) and 1 Sn at 2.44 Å. The shortest Cu–Sn distance is 3.70 Å, Cu–Cu 3.80 Å and Sn–Sn 3.98 Å.", "Formation energy: −0.364 eV per atom, from fcc Cu (space group Fm-3m), white Sn (space group I4_1/amd; optB86b-vdW puts this form 23 meV per atom lower than grey Sn) and orthorhombic S₈ (space group Fddd).", "Magnetism: no moments. No lower state came from starting with parallel spins.", "Band gap (optB86b-vdW): none, or under 0.05 eV, as the valence and conduction bands touch or nearly do. They are at most 0.03 eV apart, and the search goes no further. The density of states at the Fermi level, averaged over about 0.1 eV, is 0.02 per eV per atom."]}, "run_times": {"this_calculation": ["VASP, optB86b-vdW single point, 5 runs (12 atoms): from 65 s (96 k-points, light settings) to 4.0 min (192 k-points) on 16 vCPUs, summing to 11 min.", "The learned potential PET-OMat, finite-difference Hessian to precondition DFT's relaxation (12 atoms): 11 s on 4 vCPUs (AMD EPYC).", "VASP, optB86b-vdW relaxation (12 atoms, 84 k-points, 3 steps): 4.2 min on 16 vCPUs (Intel Xeon).", "VASP, optB86b-vdW single point with band energies (12 atoms, 192 k-points, bands at 703 k-points): 16 min on 16 vCPUs (AMD EPYC).", "Together these used 8.3 vCPU-hours."]}}